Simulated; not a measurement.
{"formula": "YZr2N3", "space_group": "P-3m1", "property": "band gap", "method": {"name": "HSE06, without phonons or spin–orbit coupling", "program": "dft", "known_error": "In our tests HSE06 closed several narrow gaps, of up to 0.3 eV, and an optical one of 0.75 eV. A zero can also be false where the real crystal has a lower symmetry."}, "notes": ["The calculation keeps the crystal's symmetry, so it could miss a gap that needs orbitals or charges to order, or atoms to pair."], "structure": {"cell": {"a": 3.297, "c": 8.135}, "sites": [["Y", "1a", 0, 0, 0], ["Zr", "2d", "1/3", "2/3", 0.3393], ["N", "1b", 0, 0, 0.5], ["N", "2d", "1/3", "2/3", 0.8187]], "relaxed_in": "r²SCAN", "starting_structure": "a calculated one from the Open Quantum Materials Database"}, "values": {"band_gap_eV": 0.0}, "ground_state": {"method": "r²SCAN", "program": "dft", "energy_above_hull_meV_per_atom": 9, "band_gap_eV": 0.0, "magnetic_order": "none"}, "run_times": {"this_property": ["HSE06 single point with band energies (6 atoms, 243 k-points, bands at 6 k-points): 65 s on 16 vCPUs (AMD EPYC)."]}}